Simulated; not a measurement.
{"formula": "FePt6Zn5", "space_group": "Immm", "property": "orbital make-up of the electronic states", "method": {"name": "r²SCAN, with Löwdin's projections of the states", "program": "our DFT code", "known_error": "In our tests on 61 crystals, our DFT code and VASP agreed within 0.05 eV on a centre and 1 point on a share nine times in ten, but another choice of orbitals often changes a share by 10 to 60% of itself, and typically moves a centre by 0.1 eV, or by 0.3 for an early metal's d and 0.7 for a metal's p."}, "notes": ["Our DFT code projects the states on free atoms' orbitals, made orthogonal by Löwdin's method, and our own script averages over energy, so counts and shares are approximate.", "A shell's centre is the mean energy of the middle 80% of its filled states, over all its element's atoms, and its marks are the means around their 10% and 90% points. Its count includes its share of the bonds, so a formally empty shell has one too.", "In our tests against measurement (in arXiv:1505.05245 and arXiv:2007.11150), r²SCAN put the d states of Zn and Cd 1.6 to 3.2 eV too high.", "Energies are from the Fermi level, and states are counted down to −12 eV, or −17 for Zn 3d. A shell may have gaps between its marks, so its centre is a mean and needn't be a level. Weight in a distant band can pull a mark far out, and the centre too.", "Densities of states are of both spins, and are converged to about 5%, except beside narrow peaks and in dips. Those at the Fermi level are averaged over about 0.1 eV, so beside a steep edge they take in its tail.", "The rest of the states lies in shells that aren't named, such as most elements' outer s, or in no orbital, as between the atoms. Most metals' empty p shells aren't projected on, so their neighbours' counts and shares take in part of that weight.", "These states are calculated without spin–orbit coupling, which would split Pt 5d.", "The remaining notes are on the crystal's structure and ground state.", "r²SCAN puts the magnetic metals Cr, Fe and Co too low in energy beside many of their compounds, so one that has been made can seem unstable, most of all where that element is among its competing phases.", "r²SCAN can give a metal moments that are too large, or that the real one lacks, and can choose the wrong order."], "caution": "The crystal's structure or ground state is in some doubt; see the notes after the results.", "structure": {"cell": {"a": 4.042, "b": 6.96, "c": 12.072}, "sites": [["Fe", "2a", 0, 0, 0], ["Pt", "4h", 0, 0.2544, 0.5], ["Pt", "8l", 0, 0.2477, 0.1665], ["Zn", "2d", 0.5, 0, 0.5], ["Zn", "4i", 0, 0, 0.3353], ["Zn", "4j", 0.5, 0, 0.1669]], "relaxed_in": "r²SCAN", "starting_structure": "a calculated one from the Alexandria database"}, "values": {"filled_shells": {"Fe 3d": {"electrons_per_atom": 6.4, "centre_eV": -3.97, "lower_mark_eV": -5.8, "upper_mark_eV": -1.1}, "Pt 5d": {"electrons_per_atom": 9.3, "centre_eV": -3.52, "lower_mark_eV": -6.2, "upper_mark_eV": -1.7}, "Zn 3d": {"electrons_per_atom": 10.0, "centre_eV": -7.46, "lower_mark_eV": -7.9, "upper_mark_eV": -6.3}}, "states_at_the_fermi_level_per_eV_per_atom": 0.26, "mean_states_per_eV_per_atom_in_ranges_from_the_fermi_level": {"−1.5 to 0 eV": 0.37, "−0.3 to 0 eV": 0.3, "0 to 0.3 eV": 0.28, "0 to 1.5 eV": 0.42}, "shares_at_the_fermi_level_percent": {"Pt 5d": 36, "Fe 3d": 25, "Zn 3d": 1, "the rest": 37}, "states_at_the_fermi_level_per_eV_per_atom_of_its_element": {"Fe 3d": 0.79, "Pt 5d": 0.19, "Zn 3d": 0.007}}, "ground_state": {"method": "r²SCAN", "program": "our DFT code", "energy_above_hull_meV_per_atom": 12, "magnetic_order": "antiferromagnetic", "kind_of_order_is_decided_in_this_method": false}, "notes_on_the_results": {"notes": ["Within 1.5 eV of the Fermi level the density of states, per eV and atom and averaged over about 0.1 eV, is highest (0.74) at the lower end of that range. Within 1.5 eV of the Fermi level it is lowest (0.25) at +0.05 eV.", "The remaining notes are on the crystal's structure and ground state.", "The magnetic order is undecided, since the lowest states are too close to rank with confidence."]}, "run_times": {"this_property": ["Our DFT code, r²SCAN single point with density of states (24 atoms, 180 k-points, 1,210-point k-mesh for the density of states, spin-polarised): 2.7 min on 16 vCPUs (AMD EPYC)."]}}